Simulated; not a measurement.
{"formula": "La2Ir3AgSb4", "space_group": "P-4m2", "property": "optical response and colour of a metal", "method": {"name": "r²SCAN", "program": "dft", "known_error": "In our tests on 21 metals, its reflectance near 633 nm missed the measured one by 4 percentage points in the median, but by 19 to 28 in copper, TiN and AuAl₂, and in an earlier test by 38 in VN."}, "notes": ["The spectrum is that of independent particles, without local fields or spin–orbit coupling. The free electrons' damping isn't calculated, but taken as 0.1 eV. The transitions between bands are smeared by 0.1 eV, and their lifetimes, which would smooth peaks and dips, are left out.", "A reflectance is a flat surface's at normal incidence, and the colour is that of its mirror reflection in daylight. They and ε are means over polarisations. The film is free-standing and has that mean ε, and the sunlight is AM1.5G. The sphere is far smaller than the wavelength, and a value for a range is a mean over photon energy.", "r²SCAN misplaces the f levels of La, so the transitions from or to them are unreliable.", "The lowest plasmon is taken as the first energy at which ε₁ rises through zero with an ε₂ under 2, or under 5 if that zero is sharp. The strongest peak of energy loss can lie far higher. Over 8 eV ε₁ often grazes zero, so the plasmon can be many eV wide, and another zero could have counted. Its energy hasn't been tested against measurement."], "structure": {"cell": {"a": 4.636, "c": 10.494}, "sites": [["La", "2g", 0, 0.5, 0.2497], ["Ir", "1a", 0, 0, 0], ["Ir", "2g", 0, 0.5, 0.6158], ["Ag", "1b", 0.5, 0.5, 0], ["Sb", "1c", 0.5, 0.5, 0.5], ["Sb", "1d", 0, 0, 0.5], ["Sb", "2g", 0, 0.5, 0.8634]], "relaxed_in": "r²SCAN", "starting_structure": "a calculated one from the Alexandria database"}, "values": {"unscreened_plasma_energy_of_free_electrons_eV": 3.74, "least_unscreened_plasma_energy_over_polarisations_eV": 2.46, "polarisation_of_plasmon_and_onset": "across c", "lowest_plasmon_eV": 15.24, "interband_onset_eV": null, "reflectance_percent": {"450 nm": 41, "550 nm": 40, "633 nm": 40, "650 nm": 40}, "permittivity_at_633_nm": {"ε1": 4.0, "ε2": 12}, "interband_ε2": {"0.5 eV": 48, "0.75 eV": 27, "1 eV": 23, "1.25 eV": 19, "1.5 eV": 14, "2 eV": 11, "3 eV": 11, "5 eV": 8.1}, "colour_CIELAB": {"L*": 70, "a*": -1, "b*": -1, "C*": 1}, "sunlight_absorbed_by_an_opaque_piece_percent": 50, "daylight_through_a_10_nm_film_percent": 35, "width_of_hyperbolic_range_eV": 0.0, "absorption_of_a_small_sphere_in_water_um2_per_um3": {"400 to 700 nm": 16, "700 to 1350 nm": 8.7}, "mean_interband_ε2_from_800_to_2500_nm": 24}, "ground_state": {"method": "r²SCAN", "program": "dft", "energy_above_hull_meV_per_atom": 58, "magnetic_order": "none"}, "notes_on_the_results": {"notes": ["The free electrons' plasma energy is 3.74 eV (4.2 across c and 2.5 along c). The plasmon is given for light polarised across c, where the crystal conducts best. That polarisation's ε₁ first rises through zero at 1.64 eV, but with an ε₂ of 11 that is too damped to count as a plasmon. The lowest zero that is sharp, or has little loss, is the plasmon at 15.24 eV.", "For light polarised across c, the ε₂ of the transitions between bands is already over 1 at 0.3 eV, the lowest energy that is looked at, so no onset is given. A clear window, in which it stays under 1 just above the plasmon, is looked for only where the plasmon lies under 5 eV.", "At 633 nm, depending on the polarisation, it reflects 39% across c and 42% along c, a contrast of 3 points.", "The absorption of a small sphere of it in water has no strong, clear peak between 0.5 and 5 eV, but rises to 50 μm² per μm³ by 5 eV. The sphere's plasmon needs ε₁ near −3.5 and a small ε₂.", "From 4.49 eV to 4.93 eV, ε₁ is negative for one polarisation and positive for another, and that is the widest of several such stretches. But to count as hyperbolic it has to be larger in size than ε₂ in both, and no such range is 0.05 eV wide. Within that stretch it comes nearest at 4.60 eV, where ε is 1.6 + 8.3i across c and −0.49 + 9.2i along c."]}, "run_times": {"this_property": ["r²SCAN single point with independent-particle optics (10 atoms, 294 k-points, 147-point k-mesh for the optics, 181 bands, k·p interpolation between the k-points): 1.8 min on 4 vCPUs (AMD EPYC)."]}}